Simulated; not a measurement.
{"formula": "Be2SiO4", "space_group": "R-3", "property": "band gap", "method": {"name": "HSE06, without phonons or spin–orbit coupling, but for the values that name the coupling", "program": "dft"}, "notes": ["HSE06's band edges were sought on its k-mesh, at points where the ground state's bands lie at or near their edges, and where its own levels pointed to a narrower gap. So a place that symmetry doesn't fix is usually taken from those bands, and is only rough.", "Coordinates of k are in the reciprocal axes of the conventional cell."], "values": {"band_gap_eV": 7.89, "gap_type": "indirect", "valence_top_at": "near k = (0, 0, 0.39)", "conduction_bottom_at": "Γ", "least_direct_gap_eV": 7.95, "least_direct_gap_at": "Γ", "band_gap_with_spin_orbit_eV": 7.89}, "measured": ["Measured: band gap 8.5 eV (single crystal, 300 K, estimate from VUV reflection and luminescence excitation spectra)."], "structure": {"cell": {"a": 12.465, "c": 8.241}, "sites": [["Be", "18f", 0.0156, 0.21, 0.4156], ["Be", "18f", 0.0174, 0.2117, 0.0844], ["Si", "18f", 0.0159, 0.2115, 0.7499], ["O", "18f", 0, 0.6671, 0.5834], ["O", "18f", 0.0868, 0.2089, 0.5847], ["O", "18f", 0.0881, 0.2095, 0.2498], ["O", "18f", 0.0877, 0.2098, 0.9152]], "relaxed_in": "r²SCAN", "starting_structure": "a measured one from the Crystallography Open Database"}, "ground_state": {"method": "r²SCAN", "program": "dft", "energy_above_hull_meV_per_atom": 0, "band_gap_eV": 6.7, "magnetic_order": "none"}, "notes_on_the_results": {"notes": ["At their nearest, the two edges' k-points lie 0.30 Å⁻¹ apart.", "Spin–orbit coupling doesn't change the gap in r²SCAN on this structure, and so is taken not to change HSE06's."], "on_the_method": {"known_error": "In our tests on 19 crystals other than halides to which it gave over 6 eV, HSE06 missed the measured gap, mostly an edge of absorption, by 0.65 eV on average, and was usually too narrow."}}, "run_times": {"this_property": ["HSE06 single point with band energies (42 atoms, 3×3×3 k-mesh, bands at 4 k-points): 33 s on 16 vCPUs (AMD EPYC).", "r²SCAN+SOC single point with band energies (42 atoms, 3×3×3 k-mesh, with a search for the band edges over many further k-points): 20 s on 16 vCPUs (AMD EPYC).", "Together these used 14 vCPU-minutes.", "Of these, the runs added for a study of the band edges with spin–orbit coupling (methods run: r²SCAN+SOC) used 5.3 vCPU-minutes.", "A calculation may also rest on runs that weren't added for it."]}}